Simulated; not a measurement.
{"property": "core-level binding energies and their shifts (XPS)", "surface": "amorphous InGaZnO₄ with 6.9 OH per nm²", "species": "What this step leaves on the surface.", "step": "Co-reactant's ligand exchange, on amorphous InGaZnO₄ with 6.9 OH per nm²: first SnMe₄ binds at O–H and loses Me as CH₄; and in this step H₂O replaces the grafted group's Me with OH, releasing CH₄", "equation": "O–SnMe₃* + H₂O → O–SnMe₂(OH)* + CH₄", "notation": "A star marks what is bound to the surface. The atoms before a grafted atom count the surface's hydrogens that its ligands have taken, and it may be bonded to more. Me is methyl.", "molecules": ["SnMe₄, tetramethyltin", "H₂O, water", "CH₄, methane"], "structure_from": "r²SCAN+rVV10 in our DFT code relaxed it, after a search with a learned potential. In that functional the step's energy is -0.93 eV, where a negative one is downhill. That doesn't show that the step occurs, and the product may have lower forms.", "series": ["Core levels after a step on several surfaces: first SnMe₄ binds at X–H and loses Me as CH₄; and in this step H₂O replaces the grafted group's Me with OH, releasing CH₄, changing the surface", "Core levels after a step on amorphous InGaZnO₄ with 6.9 OH per nm²: first SnL₄ binds at O–H and loses L as HL; and in this step H₂O replaces the grafted group's L with OH, releasing HL, changing the ligand L"], "slab": "The slab was cut from a glass that the learned potential PET-MAD-S 1.6 quenched from the melt, and that r²SCAN+rVV10 relaxed to zero stress. Its lower part is held, and carries three split water molecules. That potential placed the water, and annealed the slab, and r²SCAN+rVV10 then chose among several forms. Here its cell has 56 O, 12 Zn, 12 In, 12 Ga, 20 H, Sn and 2 C in all, on 1.16 nm², which makes 0.86 of the added species per nm². This is one patch of 1.2 nm² of one glass, whose sites differ from each other and from other patches'. The clean face is metastable, as a rearranged form of a slab of 105 atoms lies about 0.4 eV lower in r²SCAN+rVV10.", "definition": "A binding energy is the energy that takes one electron out of that atom's core shell, with the other electrons relaxed and the nuclei held, as in the main line of an X-ray photoelectron spectrum (XPS). It counts from the clean face's vacuum level, with the substrate's own lines held where they are on the clean face, as spectra are aligned in practice. A measured spectrum counts from the sample's Fermi level, and so lies several eV lower, so it's the distances between the lines here, the substrate's included, that compare with one. A shift is this line less the other, so that a positive one is a higher binding energy. Its initial-state part is the change in the depth of the shell's Kohn–Sham level without a hole, and its final-state part is the rest, which is negative where the hole is better screened. Satellites, multiplets and vibrations are left out.", "method": "Plane-wave PAW DFT in VASP 6.6.1, in r²SCAN, HSE06 and PBEsol, all on that one structure, with a cutoff of 450 eV, real-space projectors, Gaussian smearing of 0.05 eV, the Γ point, and the Coulomb kernel cut off across the vacuum. The PAW files are O, Zn, In_d, Ga_d, H, Sn_d and C. Each energy is the difference of two self-consistent total energies, with and without the hole (ΔSCF). The hole is spherical and has no spin, and the rest of the core is frozen. The runs have no spin. The electron leaves the slab. Our own classical correction turns the thin slab, with a hole in every cell, into a thick solid with one hole. It treats the hole as a charge in a layered dielectric (after Komsa and Pasquarello, Phys. Rev. Lett. 110, 095505, 2013), whose permittivity is the slab's own answer to a field in r²SCAN. With a hole the bands' fillings are held, with few or no empty bands, so VASP's warnings of too few bands and of their order are expected. The energy is minimised until a step gains under 3 meV, or for at most 16 steps (twice, if those still gain over 30), in PBEsol from the ground state's orbitals, and then in each other functional from the last one's. That aims at the state which grows out of the ground state, though where the hole pulls an empty level down, electrons can drift into it. Charges are Bader's, from critic2, and count the hole's own. They're only a rough guide to a shift, since a hole makes its atom's basin swell, and the border between two atoms of one element moves easily. So a species' gain of Bader electrons overstates what the hole draws from the slab, most of all where its atom is bonded to the surface. A bond here is a distance within about 0.4 Å of the sum of two covalent radii.", "scale": "The calculation gives only differences, so each functional is made to match one measured line of each element, which no shift depends on: Sn 3d5/2 at 484.9 eV from the Fermi level in white tin (as given by the X-Ray Data Booklet), with HSE06 made to match r²SCAN on SnMe4 gas instead; O 1s at 539.9 eV in H2O gas (as given by Ozaki et al., 2016); C 1s at 290.84 eV in CH4 gas (as given by Wang and Chong, 2025); Ga 2p3/2 at 1116.4 eV from the Fermi level in gallium (as given by the X-Ray Data Booklet), with HSE06 made to match r²SCAN on GaMe3 gas instead; In 3d5/2 at 443.9 eV from the Fermi level in indium (as given by the X-Ray Data Booklet), with HSE06 made to match r²SCAN on InMe3 gas instead; Zn 2p3/2 at 1021.8 eV from the Fermi level in zinc (as given by the X-Ray Data Booklet), with HSE06 made to match r²SCAN on ZnMe2 gas instead. ", "known_errors": "Our lab check was on OH, water and small molecules on oxides, half of them on TiO₂. r²SCAN missed 14 measured shifts between two lines of one element in one sample by 0.30 eV on average, or 11% of their mean size (HSE06 by 0.31 eV and PBEsol by 0.29 eV), and by 1.1 at most, and had the right sign in 14 of the 14 of 0.2 eV or more. It missed 4 distances between lines of unlike elements by 0.34 eV on average, or 0.16% (HSE06 by 0.26 eV and PBEsol by 0.53 eV), and by 0.5 at most. That met our own marks. It had no case like this one, with such a species on this sort of substrate, so these values' errors may be larger. The scale of Sn, Ga, In and Zn is set in a metallic crystal, and carries over to other materials less well. On such scales r²SCAN's binding energies of gases were off from measurements by -0.1 to +0.1 eV for Sn, -1.2 to -0.3 eV for Ti, -1.1 to -0.3 eV for Cr, +0.3 to +0.4 eV for Fe and +0.2 to +0.9 eV for Co (at most 0.3%), and no other element was tested. A distance between such a line and another element's has that error too, and shifts between like compounds should be surer. On the molecules by which we chose the PAW files, r²SCAN's shifts differed on average from those of all-electron PySCF, whose whole core relaxes, by 0.03 eV for Sn (1%; 5 molecules; 0.17 eV in the final-state part alone), 0.03 eV for O (2%; 8 molecules; 0.05 eV in the final-state part alone), 0.05 eV for C (1%; 10 molecules; 0.03 eV in the final-state part alone), 0.04 eV for Ga (2%; 4 molecules; 0.29 eV in the final-state part alone), 0.04 eV for In (2%; 3 molecules; 0.08 eV in the final-state part alone) and 0.14 eV for Zn (6%; 3 molecules; 0.29 eV in the final-state part alone). In tests on a few insulators and semiconductors, a line moved by 0.03 eV on average and 0.16 at most with the holes twice as far apart, at the same coverage (21 holes, in PBEsol); by 0.03 eV on average and 0.10 at most with a thicker slab (9 holes, in PBEsol); by 0.01 eV on average and 0.08 at most with a finer k-mesh (15 holes, in PBEsol); by 0.03 eV on average and 0.13 at most with a cutoff of 600 eV and exact projectors (9 holes, in r²SCAN). Between our thin slabs of one compound, the distance of the substrate's own lines from each other varies by up to about 0.4 eV (0.7 in SrTiO₃). No shift of a surface species from a free molecule was checked against measurements, and such a one also has the error of the face's vacuum level. The lines are for this coverage, and include the field of the species in the other cells. In three PBEsol tests outside metals, a quarter of the coverage moved a line by 0.14 to 0.37 eV, or 14 to 27% of the species' change to the vacuum level. A line also depends on its structure: bonds 0.02 Å shorter moved one molecule's Hf 4f by 0.22 eV.", "substrate": {"about": "Its own lines are of a hole on one atom near the clean slab's middle, which is only 5 Å under its outermost atoms, moved by their initial-state shifts to the mean of that element's atoms there.", "binding_energy_eV": {"In 3d5/2": {"r²SCAN": 448.97, "HSE06": 449.05, "PBEsol": 448.82}, "Ga 2p3/2": {"r²SCAN": 1121.72, "HSE06": 1121.84, "PBEsol": 1121.49}, "Zn 2p3/2": {"r²SCAN": 1025.85, "HSE06": 1025.97, "PBEsol": 1025.75}, "O 1s": {"r²SCAN": 534.55, "HSE06": 534.54, "PBEsol": 534.64}}, "standard_deviation_of_those_atoms'_levels_in_r²SCAN_eV": {"In": 0.35, "Ga": 0.36, "Zn": 0.21, "O": 0.43}, "electronic_permittivity_in_the_slab's_middle_in_r²SCAN": 4.0, "change_of_the_vacuum_level_from_the_clean_face's_in_r²SCAN_eV": -0.29}, "lines": [{"line": "Sn 3d5/2", "atom": "Sn1", "which_is": "Sn in C2H7OSn, bonded to O and 2 C, and to O of the surface", "atoms_like_it_with_itself": 1, "bond_lengths_ang": {"O": [1.98], "C": [2.12, 2.13], "surface O": [2.03]}, "height_over_the_clean_face's_outermost_heavy_atom_ang": 0.5, "binding_energy_eV": {"r²SCAN": 491.83, "HSE06": 491.93, "PBEsol": 491.59}, "shifts": [{"from": "free SnMe4's Sn bonded to 4 C", "eV": {"r²SCAN": 0.55, "HSE06": 0.65, "PBEsol": 0.41}, "initial-state_part_in_r²SCAN_eV": 1.34, "final-state_part_in_r²SCAN_eV": -0.79}], "in_r²SCAN": {"bader_charge_without_and_with_the_hole_e": [1.92, 2.12], "species'_gain_of_bader_electrons_with_the_hole": 0.23, "correction_for_the_hole's_images_already_included_eV": 2.96}}, {"line": "O 1s", "atom": "O2", "which_is": "O in C2H7OSn, bonded to H and Sn", "atoms_like_it_with_itself": 1, "bond_lengths_ang": {"H": [0.98], "Sn": [1.98]}, "hydrogen_bonds": ["accepted from O, 1.84 Å from the H", "donated to O, 1.84 Å from the H"], "height_over_the_clean_face's_outermost_heavy_atom_ang": 0.2, "binding_energy_eV": {"r²SCAN": 536.11, "HSE06": 536.12, "PBEsol": 536.08}, "shifts": [{"from": "the substrate's own line", "eV": {"r²SCAN": 1.56, "HSE06": 1.58, "PBEsol": 1.44}, "initial-state_part_in_r²SCAN_eV": 0.35, "final-state_part_in_r²SCAN_eV": 1.21}, {"from": "free H2O's O bonded to 2 H", "eV": {"r²SCAN": -3.79, "HSE06": -3.78, "PBEsol": -3.82}, "initial-state_part_in_r²SCAN_eV": -0.48, "final-state_part_in_r²SCAN_eV": -3.31}], "in_r²SCAN": {"bader_charge_without_and_with_the_hole_e": [-1.33, -0.82], "species'_gain_of_bader_electrons_with_the_hole": 0.18, "correction_for_the_hole's_images_already_included_eV": 2.9}}, {"line": "C 1s", "atom": "C3", "which_is": "C in C2H7OSn, bonded to 3 H and Sn", "atoms_like_it_with_itself": 2, "bond_lengths_ang": {"H": [1.09, 1.09, 1.09], "Sn": [2.12]}, "height_over_the_clean_face's_outermost_heavy_atom_ang": 0.6, "binding_energy_eV": {"r²SCAN": 289.42, "HSE06": 289.53, "PBEsol": 289.39}, "shifts": [{"from": "free SnMe4's C bonded to 3 H and Sn", "eV": {"r²SCAN": -0.16, "HSE06": -0.08, "PBEsol": -0.28}, "initial-state_part_in_r²SCAN_eV": 0.93, "final-state_part_in_r²SCAN_eV": -1.09}], "in_r²SCAN": {"bader_charge_without_and_with_the_hole_e": [-0.47, -1.23], "species'_gain_of_bader_electrons_with_the_hole": 0.14, "correction_for_the_hole's_images_already_included_eV": 2.97}}, {"line": "O 1s", "atom": "O4", "which_is": "surface O bonded to Ga and In, and to Sn of the species", "atoms_like_it_with_itself": 1, "bond_lengths_ang": {"Ga": [1.86], "In": [2.17], "species Sn": [2.03]}, "height_over_the_clean_face's_outermost_heavy_atom_ang": -1.2, "binding_energy_eV": {"r²SCAN": 535.86, "HSE06": 535.89, "PBEsol": 535.89}, "shifts": [{"from": "the substrate's own line", "eV": {"r²SCAN": 1.31, "HSE06": 1.36, "PBEsol": 1.24}, "initial-state_part_in_r²SCAN_eV": 0.98, "final-state_part_in_r²SCAN_eV": 0.33}], "in_r²SCAN": {"bader_charge_without_and_with_the_hole_e": [-1.28, -0.79], "correction_for_the_hole's_images_already_included_eV": 2.74}}], "agreement_of_the_functionals": {"shifts_whose_sign_they_agree_on": 4, "shifts_whose_sign_they_disagree_on": 0, "other_shifts_within_0.1_eV_of_zero_in_one_or_more": 1, "their_mean_span": "0.15 eV, or 10% of the shifts' mean size"}, "clean_face's_top_atoms'_binding_energies_in_r²SCAN_eV": ["O bonded to H, Ga and In, 2.7 Å deep: 535.99", "O bonded to H, Ga and In, 0.3 Å deep: 537.20", "O bonded to H and Ga, 0.0 Å deep: 536.09", "O bonded to H and Ga, 0.4 Å deep: 536.46", "O bonded to H and 2 Zn, 1.8 Å deep: 536.45", "O bonded to H, In and Zn, 0.5 Å deep: 535.83"], "structure": {"about": "In Å, with z along the outward normal. The atoms with lines are numbered, and the rest of the species and the slab's nearest atoms follow.", "cell_ang": [[10.829, 0.0, 0.0], [0.318, 10.751, 0.0], [0.0, 0.0, 25.0]], "atoms": ["Sn1 0.00 0.00 0.00", "O2 -0.37 -1.93 -0.30", "C3 2.11 0.22 0.09", "O4 -0.83 0.80 -1.67", "C -1.33 0.73 1.50", "H -2.26 0.17 1.42", "H -1.52 1.79 1.32", "H -0.90 0.60 2.49", "H 2.36 1.25 -0.14", "H 2.45 -0.04 1.09", "H 2.53 -0.46 -0.64", "H -1.34 -2.01 -0.40", "O -3.04 -1.55 -0.92", "H 0.79 -3.33 -0.55", "Ga 0.14 0.94 -3.25", "In -2.93 0.33 -1.95", "O 2.17 -7.02 -0.50", "H -1.53 -4.30 -1.42", "H -3.84 -1.77 -0.43", "O 2.02 0.63 -3.02", "O 1.39 -4.07 -0.79", "O 2.83 -2.27 -2.94", "H -4.15 1.96 -0.01", "O -0.13 -0.64 -4.16", "O -3.64 1.97 -0.83", "O -1.98 -4.35 -2.27", "Zn -2.99 -2.76 -2.87", "Zn 4.63 -2.00 -2.29", "Ga 3.82 1.04 -3.04", "O -0.33 2.31 -4.35", "O 5.13 -0.21 -2.60", "H 4.34 -3.12 -0.03", "O -2.95 -0.96 -3.54", "H 1.68 -6.19 -0.36", "O -3.57 1.77 -3.48", "O 4.55 2.61 -2.49"]}, "run_times": ["the ground state of a slab in VASP, in PBEsol and then r²SCAN and then HSE06, with its answer to a field (115 atoms): 1,951 s on 16 vCPUs (AMD EPYC).", "a core hole of a slab in VASP, in PBEsol and then r²SCAN and then HSE06, 4 runs (115 atoms): 881 to 1,530 s each on 16 vCPUs (AMD EPYC, Intel Xeon)."]}